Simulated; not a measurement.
{"formula": "EuAg5", "space_group": "P6/mmm", "property": "surface energy and work function", "of": {"face": "(1 0 -1 0)", "terminations": ["Ag, with 2 Ag at 0.81 Å beneath it as cut", "EuAg, with Ag at 1.63 Å beneath it as cut"]}, "method": {"name": "r²SCAN on a slab", "program": "dft", "known_error": "In our r²SCAN tests on four faces of Fe and Ni, work functions were 0.25 to 1.0 eV too low, and Fe's mean surface energy matched measurement; other magnets' are untested."}, "notes": ["The slab was started in the crystal's magnetic order, and no other was tried at the face.", "The surface stress is rough: in our test on one face of a metal, it went from 0.8 to 1.9 N/m with the mesh and the thickness.", "The moments are sizes, for each element's outermost atoms, however deep those lie. Each is within a sphere whose radius is about 0.4 of its atom's shortest bond, so a change in that bond at the face changes the value by that alone.", "The cut breaks 26.8 Eu–Ag (3.25 to 3.65 Å) and 19.2 Ag–Ag (2.82 to 3.25 Å) bonds per nm², for the two new faces together.", "The slab's two sides differ, so its energy and stress are their means, and any pair of numbers is in the order of the terminations.", "The slab is bare and stoichiometric. A learned potential (PET-OMat) chose its cut and starting positions, from which r²SCAN relaxed it, with its middle held. A reconstruction may have been missed, and no other thickness was tried.", "The remaining notes are on the crystal's structure and ground state.", "r²SCAN puts Eu's filled 4f levels too high, which narrows the gap of a compound of divalent Eu or closes it, and its volume can be 5% too small.", "r²SCAN can choose the wrong magnetic order in a metal."], "structure": {"cell": {"a": 5.635, "c": 4.629}, "sites": [["Eu", "1a", 0, 0, 0], ["Ag", "2c", "1/3", "2/3", 0], ["Ag", "3g", 0.5, 0, 0.5]], "relaxed_in": "r²SCAN", "starting_structure": "a measured one from the Crystallography Open Database", "slab": {"atoms": 18, "thickness_A": 14.6, "surface_cell": {"a": 4.63, "b": 5.64, "gamma": 90.0}}}, "values": {"mean_surface_energy_J_per_m2": 0.84, "work_function_eV": [4.13, 3.11], "mean_tensile_surface_stress_averaged_over_directions_N_per_m": 0.8, "outer_atoms_move_out_from_slab_middle_A": [{"Ag": -0.18}, {"Eu": -0.08, "Ag": 0.03}], "moment_within_spheres_of_topmost_atoms_μB": [{"Eu": 6.86}, {"Eu": 6.95}], "their_moment_within_spheres_in_the_crystal_μB": [{"Eu": 6.9}, {"Eu": 6.9}]}, "ground_state": {"method": "r²SCAN", "program": "dft", "energy_above_hull_meV_per_atom": 0, "magnetic_order": "ferromagnetic"}, "notes_on_the_results": {"notes": ["Another cut of this face gives 0.9 J/m², as the mean of its two sides."]}, "run_times": {"this_property": ["The learned potential PET-OMat, first guess at the structure, which DFT may not use (6 atoms): 8 s on 4 vCPUs (AMD EPYC).", "The learned potential PET-OMat, screening and relaxations of candidate slabs, 3 runs (at most 96 atoms): from 34 s (1 face) to 3.0 min (12 faces) on 16 vCPUs (AMD EPYC), summing to 4.3 min.", "r²SCAN relaxation in a fixed cell, 6 runs (spin-polarised, cell with vacuum): from 27 s (18 atoms, 49 k-points, 3 steps) to 5.6 min (48 atoms, 20 k-points, 4 steps) on 16 vCPUs (AMD EPYC), summing to 16 min.", "r²SCAN single point, 9 runs (spin-polarised): from 27 s (6 atoms, 2,000 k-points) to 7.6 min (48 atoms, 40 k-points, cell with vacuum) on 16 vCPUs (AMD EPYC), summing to 23 min.", "r²SCAN single point, 2 runs (6 atoms, spin-polarised): 28 s (1,500 k-points) and 1.9 min (1,680 k-points) on 4 vCPUs (AMD EPYC).", "Together these used 12 vCPU-hours.", "These runs were for 6 cuts of its faces together."]}}